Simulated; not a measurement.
{"formula": "Y2AlSi2", "space_group": "Immm", "property": "surface energy and work function", "of": {"face": "(0 0 1)", "termination": "Y, with AlSi2 at 1.84 Å beneath it as cut"}, "method": {"name": "r²SCAN on a slab", "program": "dft", "known_error": "In our r²SCAN tests, work functions were 0.2 eV too low on average and up to 0.7 (37 faces of 16 crystals), and five elements' mean surface energies within 21% of measurement; compounds' are untested."}, "notes": ["The surface stress is rough: in our test on one face of a metal, it went from 0.8 to 1.9 N/m with the mesh and the thickness.", "The cut breaks 17.2 Y–Al (3.26 Å), 17.2 Y–Si (3.03 Å) and 17.2 Y–Y (3.57 Å) bonds per nm², for the two new faces together.", "The slab is bare and stoichiometric. A learned potential (PET-OMat) chose its cut and starting positions, from which r²SCAN relaxed it. A reconstruction may have been missed, and no other thickness was tried."], "values": {"surface_energy_J_per_m2": 1.88, "work_function_eV": 2.5, "tensile_surface_stress_averaged_over_directions_N_per_m": 1.7, "outer_atoms_move_out_from_slab_middle_A": {"Y": -0.14}}, "structure": {"cell": {"a": 4.082, "b": 5.698, "c": 8.751}, "sites": [["Y", "4i", 0, 0, 0.2899], ["Al", "2b", 0, 0.5, 0.5], ["Si", "4g", 0, 0.2899, 0]], "relaxed_in": "r²SCAN", "starting_structure": "a measured one from the Crystallography Open Database", "slab": {"atoms": 20, "thickness_A": 17.5, "surface_cell": {"a": 4.08, "b": 5.7, "gamma": 90.0}}}, "ground_state": {"method": "r²SCAN", "program": "dft", "energy_above_hull_meV_per_atom": 0, "magnetic_order": "none"}, "run_times": {"this_property": ["The learned potential PET-OMat, first guess at the structure, which DFT may not use (5 atoms): 7 s on 4 vCPUs (AMD EPYC).", "The learned potential PET-OMat, screening and relaxations of candidate slabs, 3 runs (at most 112 atoms): from 19 s (1 face) to 95 s (12 faces) on 16 vCPUs (AMD EPYC), summing to 2.3 min.", "r²SCAN relaxation in a fixed cell, 4 runs (cell with vacuum): from 40 s (15 atoms, 81 k-points, 4 steps) to 3.6 min (30 atoms, 35 k-points, 5 steps) on 16 vCPUs, summing to 8.6 min.", "r²SCAN single point, 6 runs: from 6 s (5 atoms, 14×14×14 k-mesh) to 43 s (30 atoms, 70 k-points, cell with vacuum) on 16 vCPUs, summing to 2.9 min.", "r²SCAN single point, 2 runs (5 atoms): 67 s (2,030 k-points) and 75 s (2,100 k-points) on 4 vCPUs (Intel Xeon).", "Together these used 3.8 vCPU-hours.", "These runs were for 4 cuts of its faces together."]}}